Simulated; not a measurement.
{"formula": "TaON", "space_group": "C2/m", "property": "point defect", "of": {"defect": "interstitial H"}, "method": {"name": "HSE06 supercell at one k-point, with the atoms held where r²SCAN left them after a search in PBEsol, and corrected for its size", "program": "VASP 6.6.1, with our DFT code for the band gap and the permittivities, and pydefect 0.10.1 for the correction", "known_error": "Hydrogen's levels were 0.09 eV from measured ones on average in eight semiconductors, though in wide gaps it came out deep where a shallow state is also seen."}, "notes": ["Charges from +1 to −1 were calculated, in a supercell of 72 atoms whose images lie 9.7 Å apart. There, at one mean-value k-point, away from Γ, VASP relaxed 13 defect structures with PBEsol, and then, with r²SCAN, the best at each charge that the defect held. A relaxation stops, often at its first step in the second functional, once it is predicted to gain under 4 meV more in the first or 8 meV in the second, and that gain is counted. One that runs out of steps may have up to 50 meV left. The size correction (after Kumagai and Oba) uses a static permittivity of 31 to 41 by axis.", "VASP then ran HSE06 on three of the defect's structures and on the perfect cell, with the atoms held. Those are the states that were stable in r²SCAN or might become so, and the hybrid hasn't tested any other charge. The valence-band top is the perfect cell's highest level, moved by r²SCAN's step from its k-point to the true top, and the gap of 3.4 eV is HSE06's by our DFT code. These values leave out spin–orbit coupling, which hardly changes the ground state's gap.", "Only its likeliest places were calculated, so a lower one may have been missed. Only the nearest neighbours are listed, so longer bonds may be left out.", "In such a compound of Ta, HSE06's gap may be too wide as well as too narrow, and the levels' depths err with it.", "The remaining notes are on the crystal's structure and ground state.", "A real form can lie above another if it is made at high pressure or temperature. DFT can also misrank two forms, as r²SCAN puts rutile above anatase, and hcp Co above bcc.", "The gap in r²SCAN is typically 20 to 30% too narrow, by our tests."], "values": {"host_band_gap_eV": 3.38, "stable_charges": [1, -1], "transition_levels": [{"charges": "+1/-1", "above_valence_band_eV": 3.19, "below_conduction_band_eV": 0.18}]}, "structure": {"cell": {"a": 13.063, "b": 3.857, "c": 6.722, "beta": 107.68}, "sites": [["Ta", "4i", 0.1023, 0, 0.2078], ["Ta", "4i", 0.1885, 0, 0.8049], ["O", "4i", 0.1403, 0, 0.5065], ["O", "4i", 0.3649, 0, 0.7892], ["N", "4i", 0.0543, 0, 0.863], ["N", "4i", 0.2586, 0, 0.1476]], "relaxed_in": "r²SCAN", "starting_structure": "a measured one from the Crystallography Open Database"}, "ground_state": {"method": "r²SCAN", "program": "our DFT code", "energy_above_hull_meV_per_atom": 42, "magnetic_order": "none"}, "notes_on_the_results": {"notes": ["As the Fermi level rises through the gap, the defect's charge goes from +1 to −1. (+1/−1) lies 3.19 eV above the valence-band top and 0.18 eV below the conduction-band bottom. It takes more than one electron at once (negative U), and there the charge 0 lies 0.17 eV higher by a hydrogen-like estimate.", "Counting from the valence-band top, the study from r²SCAN's energies, in the same gap, has (+1/−1) at 3.05 eV.", "At a charge of +1, it has 1 O at 0.99 Å. At a charge of −1, it has 1 Ta at 1.79 Å.", "The remaining notes are on the crystal's structure and ground state.", "The crystal lies 42 meV per atom above another structure of this formula, a measured one (COD 1525454) in space group P2_1/c."]}, "run_times": {"this_property": ["Our DFT code, r²SCAN single point (12 atoms, 72 k-points): 8 s on 4 vCPUs (AMD EPYC).", "Our DFT code, HSE06 single point with band energies (12 atoms, 72 k-points, bands at 7 k-points): 78 s on 16 vCPUs (AMD EPYC).", "Our DFT code, r²SCAN single point with band energies (12 atoms, 135 k-points, bands at 4 k-points): 10 s on 4 vCPUs (AMD EPYC).", "Our DFT code, r²SCAN DFPT Γ-point phonons, permittivity and Born charges with their ground state (12 atoms, 96 k-points, further k-points of its own for the field's response): 35 s on 16 vCPUs (AMD EPYC).", "pydefect, finite-size charge corrections, 15 runs: 3 to 4 s each on 4 vCPUs (AMD EPYC), summing to 49 s.", "Its runs, timed or not, include those on the perfect crystal, and the semilocal search for the defect's structures."]}}